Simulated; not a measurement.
{"formula": "Cu3NbSe4", "space_group": "P-43m", "property": "Bader charges", "method": {"name": "r²SCAN, with Bader's analysis of the density", "program": "our DFT code", "known_error": "In our tests on over 100 crystals, our DFT code's and VASP's mean charges of an element differed by 0.01 e in the median, and by about 0.3 e at most, in perchlorates, where our DFT code's match a calculation with all the electrons."}, "notes": ["A Bader charge is not an oxidation state: in a salt it's usually smaller, and in an alloy it also counts how the atoms share the space.", "Our own script averages the atoms' charges, and gives any maximum of the density on a bond between two like atoms of a non-metal or metalloid to those atoms.", "The remaining notes are on the crystal's structure and ground state.", "r²SCAN puts Cu's and Ag's filled d levels too high, so such a compound's gap is typically 0.6 to 1.1 eV too narrow, and can close."], "structure": {"cell": {"a": 5.663}, "sites": [["Cu", "3c", 0, 0.5, 0.5], ["Nb", "1b", 0.5, 0.5, 0.5], ["Se", "4e", 0.2505, 0.2505, 0.2505]], "relaxed_in": "r²SCAN", "starting_structure": "a calculated one from the Materials Project"}, "values": {"mean_charges_e": {"Cu": 0.35, "Nb": 1.55, "Se": -0.65}, "mean_basin_volumes_Å3": {"Cu": 15.0, "Nb": 14.0, "Se": 30.6}}, "ground_state": {"method": "r²SCAN", "program": "our DFT code", "energy_above_hull_meV_per_atom": 0, "magnetic_order": "none"}, "run_times": {"this_property": ["Our DFT code, r²SCAN single point with Bader charges (8 atoms, 256 k-points): 9 s on 4 vCPUs (AMD EPYC)."]}}